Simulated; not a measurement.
{"film": "amorphous In–Ga–Zn oxide (In:Ga:Zn = 3:1:1)", "defect": "one added H", "method": "Plane-wave PAW DFT in VASP 6.6.1, with the potentials In_d, Ga_d_GW, Zn, O and H, at 450 eV, in a periodic amorphous cell of about 72 metal atoms, made self-consistent at the one k-point (¼, ¼, ¼). Each run begins with a rough one in PBEsol, which in a charged cell gives a BRMIX warning, as it starts from neutral atoms. Every run is a single point at a structure that r²SCAN relaxed in our DFT code, in a cell that a learned potential had quenched. A defect's structure is a minimum from a search about one site. It needn't be the lowest there, nor its charge the stable one. The cell has one defect for about 100 O, and a uniform background cancels any charge. Its O are matched to the perfect film's by the least movement, which also names any vacant site, and a distance from the defect is from the nearest of that site and its H. The O K edge is the absorption of X-rays by one O's 1s electron, in the dipole approximation, as the mean of three polarisations. The cell is made self-consistent, without spin, with a whole 1s electron or half of one taken from that O and from the cell, in the meta-GGA r²SCAN or LAK. With that density held, the empty levels are found at four special k-points. A line's energy is its level, plus the cost in total energy of the whole hole in the same functional, plus one constant for each method, which puts crystalline ZnO's highest peak at 537.6 eV, the median of seven published spectra, which span 1.1 eV. Lines are Gaussians, 1 eV wide at half height, and there are no vibrations or excitations of a second electron. Everything is for 528 to 548 eV. The edge is where the cross-section first reaches 0.25 Mb, the mean energy is weighted by it, and a peak is a maximum that stands out by 3% of the highest. An initial-state shift is the depth of r²SCAN's 1s level with no hole, less the mean in the perfect cell. For that, the levels of the half of the atoms that lie furthest from the defect are aligned with the perfect cell's. The O is the hydroxyl's, or at a vacancy the one within 4 Å whose level the vacancy changes most, up or down. It's compared with the O at the same site of the perfect film. A film's spectrum would be the mean over all its O. The initial-state shifts aren't corrected for the charged defect's periodic images or background. In, Ga and Zn count as bonded to O within 2.65, 2.35 and 2.5 Å, and to H within 2.45, 2.2 and 2.25, and H to O within 1.3.", "film's_making": "The film is modelled by 8 cubic, periodic and stoichiometric cells of 168 atoms, with no surface and no hydrogen of their own. A learned potential cooled each from a melt, at 10 K/ps from 1,900 to 700 K, at no pressure. r²SCAN relaxed the cells to zero pressure, though a cube keeps a shear stress of about 1 GPa, and aged them: it put a vacancy (neutral, and +2) or a proton at each O, or a hydride beside each metal atom, relaxed, undid that and relaxed again, and kept any form that was over 0.04 eV lower with no O–O or metal–metal bond. A wider search can still find lower ones. A sputtered or ALD film isn't made so, and its structure may differ.", "known_errors": "At three sites in r²SCAN with a whole hole, a 3×3×3 mesh in place of the four k-points changed the cross-section by 1% on average, and moved the edge and peaks by at most 0.1 eV, though a faint peak can come or go. No larger cell was tried, and no second code has repeated a spectrum.", "lab_check": "Six measured peaks of crystalline β-Ga₂O₃, In₂O₃ and Mg(OH)₂ were compared with our nearest ones. On the scale that we had fixed beforehand, from the highest peaks of ZnO and MgO, r²SCAN's with a whole hole were 1.0 eV off on average, or 30% of the peaks' spacing, which misses our bar of 15%. That matched different peaks of MgO, so after seeing the spectra we set the scale here on ZnO alone. On it the miss is 0.5 eV (15%) with a whole hole in either functional, which is no fresh test. Half a hole does as well on the oxides, but gives no separate first peak in the hydroxide. The heights weren't checked, and we found no measured spectrum of a film like these or of a defect.", "series": "O K edges: added H atoms in amorphous In–Ga–Zn oxide (In:Ga:Zn = 3:1:1)", "cell": {"name": "cell 6, site 71", "atoms_with_no_defect": "In42 Ga14 Zn14 O98", "side_Å": 13.04, "film's_density_g/cm³": 6.27}, "charge": "+1", "hydrogen_is": "a hydroxyl", "atoms_within_4_Å_of_the_defect_or_described_below,_by_their_numbers_in_this_cell,_xyz_in_Å": "H 168: 0.00 0.00 0.00; O 71: -0.43 -0.64 -0.67; O 141: 0.75 0.72 1.02; In 0: 2.07 1.32 -0.41; Ga 42: -1.96 -0.21 -1.67; Zn 69: -0.88 1.40 2.02; In 27: -1.75 -1.76 0.87; In 23: 1.70 -0.96 1.92; O 134: -1.66 -0.25 2.28; Zn 63: 0.44 -2.30 -1.73; O 111: 0.81 2.01 -1.96; O 140: 0.21 -2.47 1.61; O 75: -1.65 2.68 0.80; O 147: 3.17 -0.98 0.47; O 113: -3.24 -0.74 -0.52; O 121: -1.19 -3.13 -0.65; O 101: -2.20 1.55 -2.15; In 24: -1.16 3.06 -1.25; O 95: 1.52 -1.07 -3.00; O 73: -1.35 -0.72 -3.28; In 21: 0.28 0.62 -3.68; O 114: 2.61 2.91 0.83", "O": "atom 71", "is": "a hydroxyl's O", "neighbours_(and_how_many_O_each_metal_has)": "Ga at 1.88 Å (4 O), Zn at 2.15 Å (5 O), In at 2.32 Å (6 O); H at 1.023 Å", "from_the_defect_Å": 1.02, "in_the_perfect_film": "Ga at 1.86 Å (4 O), Zn at 2.06 Å (5 O), In at 2.34 Å (6 O), In at 2.48 Å (5 O)", "moved_from_there_Å": 0.28, "initial-state_shift_in_r²SCAN_eV": 0.57, "of_which_the_change_from_the_perfect_film_eV": 0.73, "absorption_in_the_perfect_film": {"cross-section_in_Mb_at_every_0.5_eV_from_528_eV": {"r²SCAN, whole hole": "0.00 0.00 0.00 0.00 0.00 0.02 0.07 0.17 0.35 0.60 0.83 0.97 1.19 1.28 1.02 0.79 0.66 0.51 0.47 0.59 0.77 0.74 0.59 0.50 0.48 0.50 0.50 0.44 0.38 0.33 0.32 0.33 0.34 0.37 0.40 0.41 0.37 0.36 0.39 0.40 0.39", "r²SCAN, half a hole": "0.00 0.00 0.00 0.01 0.02 0.06 0.12 0.22 0.34 0.50 0.68 0.90 1.17 1.28 1.21 1.11 0.87 0.65 0.64 0.83 0.97 0.88 0.73 0.65 0.63 0.65 0.63 0.55 0.45 0.41 0.39 0.39 0.41 0.45 0.47 0.44 0.41 0.43 0.45 0.45 0.43", "LAK, whole hole": "0.00 0.00 0.00 0.00 0.01 0.03 0.08 0.18 0.35 0.60 0.83 0.96 1.17 1.22 0.97 0.76 0.62 0.50 0.45 0.57 0.73 0.71 0.57 0.47 0.45 0.48 0.49 0.44 0.38 0.33 0.32 0.33 0.34 0.37 0.39 0.40 0.37 0.36 0.39 0.40 0.39"}, "peaks_in_eV_(and_Mb)": {"r²SCAN, whole hole": "534.3 (1.29), 538.2 (0.79), 545.3 (0.41)", "r²SCAN, half a hole": "534.4 (1.28), 538.0 (0.97), 545.0 (0.47)", "LAK, whole hole": "534.3 (1.25), 538.2 (0.75), 540.8 (0.49), 545.3 (0.40)"}, "edge_eV": {"r²SCAN, whole hole": 531.75, "r²SCAN, half a hole": 531.65, "LAK, whole hole": 531.73}, "mean_energy_eV": {"r²SCAN, whole hole": 538.34, "r²SCAN, half a hole": 538.54, "LAK, whole hole": 538.35}}, "absorption_with_the_defect": {"cross-section_in_Mb_at_every_0.5_eV_from_528_eV": {"r²SCAN, whole hole": "0.00 0.00 0.00 0.00 0.00 0.00 0.00 0.00 0.02 0.05 0.12 0.21 0.33 0.46 0.64 0.92 1.00 0.85 0.81 0.76 0.66 0.74 1.08 1.23 1.13 1.01 0.94 0.85 0.80 0.74 0.67 0.60 0.48 0.42 0.39 0.37 0.35 0.37 0.37 0.32 0.29", "r²SCAN, half a hole": "0.00 0.00 0.00 0.00 0.00 0.00 0.00 0.02 0.04 0.08 0.14 0.20 0.27 0.35 0.53 0.79 0.88 0.90 0.96 0.83 0.63 0.68 0.87 0.93 0.89 0.89 0.93 1.03 1.09 1.09 1.12 1.04 0.85 0.72 0.61 0.52 0.50 0.49 0.43 0.38 0.37", "LAK, whole hole": "0.00 0.00 0.00 0.00 0.00 0.00 0.00 0.00 0.01 0.05 0.11 0.20 0.31 0.45 0.60 0.88 1.00 0.86 0.80 0.74 0.65 0.70 1.03 1.24 1.15 0.99 0.90 0.83 0.77 0.71 0.65 0.60 0.50 0.42 0.39 0.37 0.36 0.37 0.37 0.32 0.29"}, "peaks_in_eV_(and_Mb)": {"r²SCAN, whole hole": "535.8 (1.02), 539.5 (1.23)", "r²SCAN, half a hole": "536.9 (0.96), 539.4 (0.93), 543.0 (1.12)", "LAK, whole hole": "535.9 (1.00), 539.5 (1.24)"}, "edge_eV": {"r²SCAN, whole hole": 533.68, "r²SCAN, half a hole": 533.88, "LAK, whole hole": 533.75}, "mean_energy_eV": {"r²SCAN, whole hole": 539.94, "r²SCAN, half a hole": 540.58, "LAK, whole hole": 539.98}}, "change_from_the_perfect_film_eV": {"edge": {"r²SCAN, whole hole": 1.93, "r²SCAN, half a hole": 2.23, "LAK, whole hole": 2.02}, "mean energy": {"r²SCAN, whole hole": 1.6, "r²SCAN, half a hole": 2.04, "LAK, whole hole": 1.63}}, "run_times": ["r²SCAN ground state, with core levels and field gradients, in VASP, 2 runs (168 to 169 atoms): 613 to 889 s each on 16 vCPUs (Intel Xeon).", "r²SCAN single point with a core hole, and its absorption at that density, in VASP, 2 runs (168 to 169 atoms): 2,369 to 2,846 s each on 16 vCPUs (AMD EPYC, Intel Xeon).", "r²SCAN single point with half a core hole, and its absorption at that density, in VASP, 2 runs (168 to 169 atoms): 2,635 to 2,727 s each on 16 vCPUs (AMD EPYC).", "LAK single point with a core hole, and its absorption at that density, in VASP, 2 runs (168 to 169 atoms): 2,532 to 2,789 s each on 16 vCPUs (AMD EPYC, Intel Xeon).", "LAK ground state, with core levels and field gradients, in VASP, 2 runs (168 to 169 atoms): 700 to 1,070 s each on 16 vCPUs (AMD EPYC, Intel Xeon)."]}